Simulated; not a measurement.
{"formula": "WOCl4", "space_group": "I4", "property": "the optical frequencies, with the atoms that move in each", "method": {"name": "lattice dynamics at Γ, starting from the crystal as relaxed in r²SCAN+rVV10", "program": "our DFT code", "run_in": "r²SCAN+rVV10", "as_run": ["Our DFT code calculated the vibrations at Γ from displacements in r²SCAN+rVV10, for the relaxed crystal."], "in_general": "The harmonic frequencies at the zone centre of the primitive cell are calculated in the ground state's own method and magnetic order, for a metal or an insulator. They leave out the longitudinal shift, anharmonicity and the rest of the zone, so they can't show that a crystal is stable. Against 15 or more crystals' measurements, r²SCAN's and HSE06's highest frequency was typically 2 or 3% off, more if soft. Our DFT code gives the force constants, or VASP the forces on displaced atoms, from which our own scripts take them. The scripts impose the crystal's symmetry and the acoustic sum rule, and find the modes."}, "notes": ["Our DFT code calculated the vibrations at Γ from displacements in r²SCAN+rVV10, for the relaxed crystal."], "values": {"lowest_optical_vibration_at_Γ_in_cm⁻¹": 85, "highest_vibration_at_Γ_without_the_longitudinal_shift_in_cm⁻¹": 820}, "structure": {"cell": {"a": 8.429, "c": 3.901}, "sites": [["W", "2a", 0, 0, 0], ["O", "2a", 0, 0, 0.4438], ["Cl", "8c", 0.0705, 0.7396, 0.9256]], "relaxed_in": "r²SCAN+rVV10", "starting_structure": "a measured one from the Crystallography Open Database"}, "notes_on_the_results": {"notes": ["Optical vibrations at Γ in cm⁻¹, each with the element that has the largest share of its kinetic energy: 85 (100% Cl), 113 (100% Cl), 131 (×2, 92% Cl), 145 (×2, 85% Cl), 165 (60% Cl), 220 (100% Cl), 327 (100% Cl), 334 (×2, 61% O), 364 (×2, 65% Cl), 398 (99% Cl), 820 (94% O). In a polar crystal these are the transverse frequencies.", "Each element's frequency in cm⁻¹, if one of its atoms moved in every primitive cell, all in step, with the other atoms held, as a root mean square over sites and directions: W 203, O 532 and Cl 228. That leaves out the forces between an atom and its own copies, the nearest 3.9 Å away, so an atom that moved alone could be far faster. The root mean square of all the frequencies at Γ, with the three acoustic ones as zero, is 298 cm⁻¹."]}, "run_times": {"this_calculation": ["Our DFT code, r²SCAN+rVV10 finite-difference Γ-point phonons with their ground state (6 atoms, 160 k-points): 79 s on 16 vCPUs (AMD EPYC)."]}}